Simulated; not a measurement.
{"property": "capture of carriers at a defect's level", "host": "Hf₀.₅Zr₀.₅O₂ in hafnia's polar orthorhombic form, with Hf and Zr in alternate (001) planes", "formula": "HfZrO4", "space_group": "Pc", "defect": "C on a site of O next to Y on a site of Zr", "symbol": "C_O–Y_Zr", "level": "(+2/+1)", "lies_on": "site 4 of O's 4 kinds (2 Hf and 2 Zr at a mean 2.19 Å in the crystal)", "series": ["Capture at the levels of C_O–Y_Zr in Hf₀.₅Zr₀.₅O₂ in hafnia's polar orthorhombic form, with Hf and Zr in alternate (001) planes", "Capture at the (+2/+1) level of C_O in Hf₀.₅Zr₀.₅O₂ in hafnia's polar orthorhombic form, with Hf and Zr in alternate (001) planes, alone and with a neighbouring defect", "Capture at the (+2/+1) level of Y_Zr in Hf₀.₅Zr₀.₅O₂ in hafnia's polar orthorhombic form, with Hf and Zr in alternate (001) planes, alone and with a neighbouring defect"], "method": "Every value is calculated by DFT, and not measured, in our plane-wave PAW DFT code. Each is under its method's name: the screened hybrid HSE06; DD-r²SCAN, which is r²SCAN with a share of 1/ε∞ = 0.205 of unscreened exact exchange; the middle-range hybrid HISS; or plain r²SCAN, whose gap is too narrow. The cell has 144 sites, on r²SCAN's lattice, with one mean-value k-point and smooth cutoffs centred on 510 eV (HSE06 and HISS) and 540 eV (DD-r²SCAN and r²SCAN). Each charge's start came from a search of many sites, shapes and spins in r²SCAN and HSE06, on an earlier build. HSE06 relaxed those starts. To find two states that a downhill path joins, one charge's structure is then given the other charge and relaxed. Each method relaxed both states at those spins, and followed each along the line through the minima, with closed shells kept unpolarised. Lower electronic states were searched for at both minima's structures, and not at the other points. The points take a looser SCF tolerance than the default, which moved a test's energy by under 0.2 meV. Where the carrier leaves its orbital on the defect, the difference of the two curves is extended as a straight line. Levels have Kumagai and Oba's correction (Phys. Rev. B 89, 195205), and count from that method's own band edges. The ions beyond the cell are added, as a second vibration that a point charge displaces, to the relaxation energies, Huang–Rhys factors, light, barriers and cross-sections. Cross-sections follow Alkauskas, Yan and Van de Walle (Phys. Rev. B 90, 075202), on each method's anharmonic curves. All take HSE06's electron–phonon coupling with the bands within 26 meV of the edge, uncorrected for the cell's charge, and a point charge's Sommerfeld factor at HSE06's harmonic mean mass. That analysis is by our own code. There is no spin–orbit coupling, dispersion term, vibrational entropy or narrowing of the gap by vibrations.", "lab_check": {"result": "This kind missed most of the marks that were set before it was compared with measurements. Only its levels passed. The figures are HSE06's, mostly for Si, Ge and GaN, and no gate oxide or silicon nitride was checked.", "levels": "Passed in HSE06 and DD-r²SCAN, and missed in the other two. 55 of 57 were found, and missed by 0.13 eV on average (10% of the gap), and by up to 0.67. DD-r²SCAN's missed by 0.13, HISS's by 0.18 and r²SCAN's by 0.28. Differences within a host missed by 0.14 eV, which is 90% of their mean size, though those over 0.2 eV had the right sign in 93% of pairs. The only three in oxides (Ga₂O₃ and ZnO) were all about 0.4 eV too shallow (34 to 71% of their depth). HSE06's gaps of GaN and AlN are 8% too narrow, and the other hybrids' 5 to 16% too wide. Oxides' gaps may be further off.", "relaxation_energies": "Missed. 20 were too large by 0.17 eV on average (53% of the measured mean), as an offset and not a factor, and the other hybrids' were larger still. In GaN about 0.07 eV of that comes from how the measured ones are defined. Changes within a host were good to 28%, and those over 0.1 eV had the right sign in 96% of pairs. Ten phonon energies were 37% too low, largely as they leave out the ions beyond the cell.", "light": "Missed. All 16 energies were too low, by 0.45 eV on average (17%; DD-r²SCAN's missed by 12% and HISS's by 11%) and by up to 1.3 in ZnO, though changes over 0.2 eV within a host all had the right sign. Ten widths in GaN were within 11% on average, but their order was unreliable.", "cross_sections": "Missed badly. 30 of 44 got a value. The 16 that release under three times their relaxation energy were off by a median factor of 10, and by up to 10⁵. The other 14 were off by a median factor of about 6,000, and by up to 10¹⁰ or more, nearly all too low, as were all 7 at attractive centres.", "barriers": "Missed. The cross-sections' own had a value for only 11, which missed by 0.02 eV on average, or as much as their size. Of the 16 classical barriers on the curves, 8 were under 0.1 eV, and the rest were 0.12 to 2.3 eV. So a high barrier or a small cross-section here doesn't show that the real capture is slow."}, "known_error": "A random sample, of 69 levels of 25 defects, was repeated in HSE06 in a cell about twice as large, at one k-point. In gaps over 2 eV the levels moved by 0.3% of the gap on average, the relaxation energies by 1.5% of their mean and the barriers by 5% of theirs. In narrower gaps those were 1.3%, 7% and 27%, the last mostly in a few cases. Cross-sections typically moved under twofold, but at worst by over 10⁵ (in Ge). By the later, fuller set of those repeats, about one in nine distances between the minima, and one in seven Huang–Rhys factors, moved by 10% or more. Searching 26 crossings in all coordinates changed their barriers by about 20% of their mean, and lowered 5 by over 0.1 eV. In a small cell, VASP's HSE06 repeated 172 sums of the two relaxation energies to 0.3% of their mean in the wider gaps, and to 0.5% in the narrower. In one more it ended in another electronic state, and was 55% higher. A barrier that rests on an extended curve is rough. Searching 61 defects again, with three times the random moves, found a lower state at 7 of their 183 stable charges (4%).", "definitions": "Q is the mass-weighted distance along the straight line from the higher charge's minimum (x = 0) to the lower's (x = 1). A charge's relaxation energy is its energy at the other's structure above its own minimum. Its phonon energy is from the cell's curvature along Q about that minimum, and its Huang–Rhys factor counts the phonons in its relaxation. A barrier on the curves is the least classical energy at which the two states meet, with the carrier at its band's edge. Tunnelling or a crossing off the line can make a real activation energy far lower, and a repulsive centre's field adds to it. Marcus's is (released − λ)²/4λ, for the mean relaxation energy λ, where the two are within twofold. A capture is inverted if it releases more than the final charge's relaxation energy. Light's energies are vertical ones, between the level and that band's edge. They're given where they lie in the gap and both charges keep the carrier on the defect, and don't show that it glows. A width is at half height, for a Gaussian. It takes one vibration along the line for all those in the cell, and so is narrower than they would give wherever soft and stiff ones both take part. A cross-section is for direct capture by many phonons alone, into one final structure, and is the coefficient over √(3kT/m), with the density-of-states mass. It leaves out capture through excited or hydrogen-like states, other vibrations, Auger capture and light, so a real one can be far larger. The carrier is taken to be in its band, though many oxides trap holes by themselves. A host's atom between the sites, with an empty site beside it, has sometimes just swung aside by about 1 Å, with its bonds whole. A small v is a vacancy.", "notes_with_values_in_HSE06_unless_they_name_another_method": ["In this host HSE06 traps a hole with no defect, about 0.35 eV from its band's edge. So a defect binds one only by as much as its level is deeper than that.", "Some of these results are doubtful; see the notes after them."], "band_gap_eV": {"HSE06": 5.62, "DD-r²SCAN": 6.33, "HISS": 6.49, "r²SCAN": 4.47}, "level_above_valence_band_eV": {"HSE06": 3.04, "DD-r²SCAN": 3.46, "HISS": 3.68, "r²SCAN": 2.26}, "distance_between_the_minima_u½Å": {"HSE06": 2.54, "DD-r²SCAN": 2.53, "HISS": 2.51, "r²SCAN": 2.54}, "longest_move_of_an_atom_Å": {"HSE06": 0.16, "DD-r²SCAN": 0.16, "HISS": 0.15, "r²SCAN": 0.16}, "part_of_each_relaxation_energy_from_ions_beyond_the_cell_eV": 0.29, "states": [{"charge": 2, "net_spin_μB": 1, "structure_in_HSE06": "One C lies between the sites, with 2 O at 1.38 Å, 1 Hf at 2.26 Å and 2 Zr at 2.34 to 2.75 Å. One Y lies on a 7-fold site of Zr, with 7 O at 2.11 to 2.82 Å. A 4-fold site of O is empty, 1.56 Å from the C and 2.39 Å from the Y. Those two atoms are 3.31 Å apart.", "relaxation_energy_eV": {"HSE06": 1.15, "DD-r²SCAN": 1.19, "HISS": 1.24, "r²SCAN": 1.09}, "phonon_energy_meV": {"HSE06": 34, "DD-r²SCAN": 35, "HISS": 36, "r²SCAN": 33}, "Huang_Rhys_factor": {"HSE06": 29.0, "DD-r²SCAN": 29.0, "HISS": 30.0, "r²SCAN": 28.0}}, {"charge": 1, "net_spin_μB": 0, "structure_in_HSE06": "One C lies between the sites, with 2 O at 1.46 to 1.48 Å, 1 Hf at 2.18 Å and 2 Zr at 2.23 to 2.80 Å. One Y lies on a 7-fold site of Zr, with 7 O at 2.13 to 2.96 Å. A 4-fold site of O is empty, 1.41 Å from the C and 2.30 Å from the Y. Those two atoms are 3.10 Å apart.", "relaxation_energy_eV": {"HSE06": 1.1, "DD-r²SCAN": 1.14, "HISS": 1.19, "r²SCAN": 1.04}, "phonon_energy_meV": {"HSE06": 32, "DD-r²SCAN": 33, "HISS": 35, "r²SCAN": 31}, "Huang_Rhys_factor": {"HSE06": 29.0, "DD-r²SCAN": 29.0, "HISS": 30.0, "r²SCAN": 27.0}}], "electron_capture": {"reaction": "C_O–Y_Zr(+2) + e⁻ → C_O–Y_Zr(+1)", "centre": "attractive", "energy_released_eV": {"HSE06": 2.58, "DD-r²SCAN": 2.87, "HISS": 2.82, "r²SCAN": 2.21}, "Marcus's_barrier_eV": {"HSE06": 0.47, "DD-r²SCAN": 0.63, "HISS": 0.52, "r²SCAN": 0.31}, "emitted_light_eV": {"HSE06": 1.48, "DD-r²SCAN": 1.74, "HISS": 1.62, "r²SCAN": 1.18}, "its_width_at_0_K_eV": {"HSE06": 0.52, "DD-r²SCAN": 0.53, "HISS": 0.54, "r²SCAN": 0.5}, "absorbed_light_that_frees_the_carrier_eV": {"HSE06": 3.73, "DD-r²SCAN": 4.06, "HISS": 4.06, "r²SCAN": 3.3}, "doubts_on_the_cross_section": "An attractive centre often captures much faster through its hydrogen-like states.", "direct_multiphonon_cross_section_at_300_K_cm²": {"HSE06": 2.3e-19, "DD-r²SCAN": 5.1e-21, "HISS": 6.1e-20, "r²SCAN": 1e-17}, "its_range_among_the_hybrids_in_decades": 1.7, "in_HSE06": {"coupling_eV_per_u½Å": 0.013, "coupling_taken_at": "C_O–Y_Zr(+1)", "Sommerfeld_factor_at_300_K": 18.0, "coefficient_at_300_K_cm³_per_s": 2e-12, "cross_section_cm²": {"150 K": 6.2e-20, "450 K": 1.2e-18}, "its_activation_energy_near_300_K_eV": 0.09}}, "hole_capture": {"reaction": "C_O–Y_Zr(+1) + h⁺ → C_O–Y_Zr(+2)", "centre": "repulsive", "energy_released_eV": {"HSE06": 3.04, "DD-r²SCAN": 3.46, "HISS": 3.68, "r²SCAN": 2.26}, "Marcus's_barrier_eV": {"HSE06": 0.81, "DD-r²SCAN": 1.13, "HISS": 1.25, "r²SCAN": 0.33}, "emitted_light_eV": {"HSE06": 1.89, "DD-r²SCAN": 2.27, "HISS": 2.44, "r²SCAN": 1.16}, "its_width_at_0_K_eV": {"HSE06": 0.54, "DD-r²SCAN": 0.55, "HISS": 0.56, "r²SCAN": 0.52}, "absorbed_light_that_frees_the_carrier_eV": {"HSE06": 4.14, "DD-r²SCAN": 4.6, "HISS": 4.87, "r²SCAN": 3.29}, "direct_multiphonon_cross_section_at_300_K_cm²": {"HSE06": 2.1e-24, "DD-r²SCAN": "under 1e-24", "HISS": "under 1e-24", "r²SCAN": 4e-20}, "in_HSE06": {"coupling_eV_per_u½Å": 0.015, "coupling_taken_at": "C_O–Y_Zr(+2)", "Sommerfeld_factor_at_300_K": 0.016, "coefficient_at_300_K_cm³_per_s": 1.6e-17, "cross_section_cm²": {"150 K": "under 1e-24", "450 K": 7.5e-23}, "its_activation_energy_near_300_K_eV": 0.21}}, "agreement_between_methods": {"the_level_lies": {"in the gap's upper half": "HSE06, DD-r²SCAN, HISS and r²SCAN"}, "the_lower_barrier_on_the_curves_is": {"the electron's": "HSE06, DD-r²SCAN and HISS", "the hole's": "r²SCAN"}, "the_electron's_capture_is": {"inverted": "HSE06, DD-r²SCAN, HISS and r²SCAN"}, "the_hole's_capture_is": {"inverted": "HSE06, DD-r²SCAN, HISS and r²SCAN"}, "range_of_λ_among_the_hybrids_as_percent_of_its_mean": 8}, "atoms_in_HSE06": {"orbital_that_takes_the_carrier": "By Löwdin's projections at x = 0.5 and one k-point, which can make like atoms differ, it has 45% on C1 (mostly p), 14% on Zr1 (mostly d), 12% on Hf1 (mostly d), 7% on O1 (mostly p) and 6% on O2 (mostly p), and 2% on the half of the atoms that is furthest from the defect.", "bonds_and_near_distances_that_change_most_Å_from_+2_to_+1": ["Zr1–O11 3.151 → 3.002", "O10–Y1 2.819 → 2.963", "Zr1–C1 2.343 → 2.226", "Zr2–O1 2.498 → 2.389", "O1–C1 1.378 → 1.478", "Hf1–C1 2.263 → 2.183"], "columns": "atom | place at x = 0, in Å from the defect's middle | move to x = 1, in Å | moments at x = 0 and 1, in μB | Bader charges likewise", "nearest_atoms": ["C1 | -0.20 1.50 -0.24 | -0.02 -0.15 -0.02 | 0.44 0.00 | 0.53 -0.01", "Y1 | 0.69 -1.50 0.83 | -0.05 0.06 -0.04 | 0.00 0.00 | 2.28 2.28", "O1 | 1.07 1.98 -0.02 | 0.04 -0.07 0.03 | 0.11 0.00 | -1.29 -1.26", "O2 | -1.08 2.55 -0.14 | 0.00 -0.04 -0.10 | 0.10 0.00 | -1.31 -1.27", "O3 | 1.48 -3.20 -0.14 | -0.02 0.01 0.03 | 0.00 0.00 | -1.37 -1.38", "O4 | 2.01 -0.25 2.02 | -0.01 -0.02 0.00 | 0.00 0.00 | -1.39 -1.39", "O5 | -0.07 -2.43 2.69 | 0.00 -0.01 -0.03 | 0.00 0.00 | -1.38 -1.38", "Hf1 | 1.00 1.00 -2.10 | -0.03 0.04 0.03 | 0.11 0.00 | 2.67 2.62", "O6 | -1.21 -2.29 -0.11 | -0.02 -0.01 -0.01 | 0.00 0.00 | -1.39 -1.39", "Zr1 | -2.19 0.96 0.87 | 0.10 0.05 0.02 | 0.10 0.00 | 2.67 2.60", "O7 | -0.74 -0.04 2.00 | 0.00 -0.03 0.09 | 0.03 0.00 | -1.40 -1.39", "Hf2 | -1.81 -1.49 -1.90 | -0.01 0.03 0.00 | 0.00 0.00 | 2.75 2.74", "O8 | -0.68 -0.02 -2.98 | -0.01 0.00 -0.03 | 0.01 0.00 | -1.41 -1.41", "O9 | 2.10 -0.22 -0.67 | 0.02 -0.04 0.00 | 0.00 0.00 | -1.41 -1.40", "O10 | 2.53 -2.96 2.40 | 0.03 -0.03 0.03 | 0.00 0.00 | -1.39 -1.39", "O11 | -0.06 2.68 2.43 | -0.03 -0.04 -0.02 | 0.00 0.00 | -1.38 -1.38", "Zr2 | 3.24 0.97 0.71 | -0.03 0.00 -0.01 | 0.01 0.00 | 2.74 2.74"]}, "curves_in_HSE06": {"columns": "x | Q in u½Å | the cell's energy in eV above its own minimum, of C_O–Y_Zr(+2) | of C_O–Y_Zr(+1). Brackets mark a point that the curve leaves out, as one charge's electrons are changing their state there or before it, and a dash one that wasn't obtained.", "points": ["-1.69 | -4.29 | 2.584 | (5.078)", "-0.81 | -2.06 | 0.602 | 2.590", "-0.40 | -1.01 | 0.143 | 1.572", "0.00 | 0.00 | 0.000 | 0.814", "0.25 | 0.64 | 0.056 | 0.459", "0.50 | 1.27 | 0.221 | 0.204", "0.75 | 1.91 | 0.493 | 0.051", "1.00 | 2.54 | 0.867 | 0.000", "1.41 | 3.60 | 1.699 | 0.139", "1.86 | 4.73 | 2.868 | 0.597", "2.32 | 5.91 | 4.319 | 1.394", "2.82 | 7.17 | (5.745) | 2.592"]}, "host_crystal": {"primitive_cell_Å": ["0.0000 5.0511 0.0000", "-0.0077 0.0000 5.0781", "5.2654 0.0000 -0.0080"], "supercell_matrix": [[-2, 1, -1], [1, -2, -1], [-1, -2, 1]], "nearest_image_Å": 12.5, "means_over_directions_in_r²SCAN": {"optical_permittivity": 4.88, "static_permittivity": 23.6, "mean_longitudinal_optical_phonon_meV": 83}, "masses_of_one_band_and_valley_in_HSE06": {"electron": {"density_of_states": 1.8, "harmonic_mean": 1.8}, "hole": {"density_of_states": 2.5, "harmonic_mean": 1.7}}}, "notes_on_the_results": {"notes_with_values_in_HSE06_unless_they_name_another_method": ["In C_O–Y_Zr(+2), C has left its site.", "In C_O–Y_Zr(+1), C has left its site."]}, "run_times": ["HSE06 relaxation and search for lower electronic states in our DFT code, 3 runs (144 atoms): 30 to 33 s each on one H100.", "HSE06 in our DFT code: both charges' relaxations, the points of both curves, and the searches for lower electronic states (144 atoms): 319 s on one H100.", "HSE06 relaxation of the perfect supercell, and band edges in the primitive cell, in our DFT code (144 atoms): 24 s on one H200.", "HSE06 electron–phonon couplings with the band edges in our DFT code (144 atoms): 135 s on one H100.", "DD-r²SCAN in our DFT code: both charges' relaxations, the points of both curves, and the searches for lower electronic states (144 atoms): 271 s on one H100.", "DD-r²SCAN relaxation of the perfect supercell, and band edges in the primitive cell, in our DFT code (144 atoms): 24 s on one H200.", "HISS in our DFT code: both charges' relaxations, the points of both curves, and the searches for lower electronic states (144 atoms): 333 s on one H100.", "HISS relaxation of the perfect supercell, and band edges in the primitive cell, in our DFT code (144 atoms): 34 s on one H200.", "r²SCAN in our DFT code: both charges' relaxations, the points of both curves, and the searches for lower electronic states (144 atoms): 1,066 s on 32 vCPUs (Intel Xeon 6975P-C).", "r²SCAN relaxation of the perfect supercell, and band edges in the primitive cell, in our DFT code (144 atoms): 17 s on 32 vCPUs (AMD EPYC)."]}